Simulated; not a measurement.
{"formula": "KSO2Br", "space_group": "Pmmn", "property": "refractive index and optical absorption", "method": {"name": "r²SCAN+rVV10 by independent particles, moved to HSE06's gap, without excitons, local fields, phonons or spin–orbit coupling", "program": "dft", "known_error": "In our tests on 54 crystals with direct gaps over 1.2 eV, it missed the refractive index measured below the gap by 3% on average, while Abbe numbers were about a quarter too high, and absorption near the edge was often only half the measured."}, "notes": ["Local fields, which are strong in a molecule or a molecular ion, would lower the index most along its bonds, and can halve the birefringence.", "The onsets share the error of HSE06's gap. In our tests on 150 semiconductors to which it gave 1 to 4 eV, HSE06 missed the measured gap by 0.3 eV on average, and was up to about 1 eV too narrow in ionic ones.", "Coordinates of k are in the reciprocal axes of the conventional cell.", "The remaining notes are on the crystal's structure and ground state.", "The gap in r²SCAN+rVV10 is typically 20 to 30% too narrow, by our tests."], "caution": "The crystal's structure or ground state is in some doubt; see the notes after the results.", "values": {"refractive_index_at_long_wavelengths": 2.0, "electronic_permittivity": 3.98, "refractive_index_at_589_nm": 2.31, "refractive_index_at_589_nm_by_polarisation": {"along a": 3.12, "along b": 1.79, "along c": 1.76}, "birefringence_at_long_wavelengths": 0.726, "birefringence_at_589_nm": 1.352, "abbe_number": null, "onset_of_direct_absorption_at_1_per_μm_eV": 2.7, "onset_above_band_gap_eV": 0.01, "onset_of_direct_absorption_at_10_per_μm_eV": 2.7, "direct_absorption_at_589_nm_per_μm": 0, "efficiency_of_an_ideal_solar_cell_0.5_μm_thick_by_direct_absorption_percent": 8.8}, "structure": {"origin_choice": 2, "cell": {"a": 5.247, "b": 5.739, "c": 7.229}, "sites": [["K", "2a", 0.25, 0.25, 0.2086], ["S", "2a", 0.25, 0.25, 0.7385], ["Br", "2b", 0.25, 0.75, 0.412], ["O", "4e", 0.25, 0.0383, 0.8522]], "relaxed_in": "r²SCAN+rVV10", "starting_structure": "a calculated one, made by putting other elements into a structure from the Materials Project or the Crystallography Open Database and relaxing it with the learned potential PET-OMat"}, "ground_state": {"method": "r²SCAN+rVV10", "program": "dft", "energy_above_hull_meV_per_atom": 50, "magnetic_order": "none"}, "notes_on_the_results": {"notes": ["Every transition is moved up by 0.71 eV, which makes the least direct gap 2.70 eV, as in HSE06. That is also its band gap, to within 0.02 eV.", "The transition across r²SCAN+rVV10's least direct gap, at a point near k = (0.47, 0.03, 0.03), is allowed: its Kane energy 2|p|²/m is 2.70 eV, as a mean over polarisations (8.1 along a, 0.00 along b and 0.00 along c).", "The polarisations' onsets lie close together: their spread, from where one reaches 1 per μm to where all do, is 0.06 eV.", "Up to 10 eV, the mean ε₂, smoothed by 0.1 eV, has 5 peaks, of which the lowest in energy and the most prominent are 11 at 2.8 eV, 1.1 at 4.9 eV, 2.0 at 6.2 eV and 3.0 at 8.1 eV.", "The mean index rises by 0.7119 from 656 to 486 nm, for an Abbe number of 1.8, which doesn't count, since the crystal absorbs at or near those wavelengths.", "Sunlight (AM1.5G) offers 4.2 mA/cm² above the band gap of 2.68 eV, of which a film 500 nm thick on a mirror, with no reflection at its front, absorbs 4.0. With only the radiative loss of a perfect absorber with that gap, a film's efficiency would be 8.8%.", "The remaining notes are on the crystal's structure and ground state.", "The crystal's relaxation moved far from the starting structure.", "The crystal's relaxation began in space group P2_1/m with 10 atoms in the primitive cell, and ended within 0.03 Å of the higher symmetry of space group Pmmn."]}, "run_times": {"this_property": ["HSE06 single point with band energies (10 atoms, 54 k-points, bands at 4 k-points): 20 s on 16 vCPUs (Intel Xeon).", "r²SCAN+rVV10 single point with independent-particle optics (10 atoms, 72 k-points, 36-point k-mesh for the optics, 76 bands, k·p interpolation between the k-points): 31 s on 4 vCPUs (Intel Xeon).", "r²SCAN+rVV10 single point with independent-particle optics (10 atoms, 72 k-points, 1 k-point for the optics, 17 empty bands): 33 s on 4 vCPUs (Intel Xeon).", "Together these used 9.6 vCPU-minutes."]}}